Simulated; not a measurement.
{"formula": "Cs2Ag2PaSe4", "space_group": "C2/m", "property": "magnetic ground state among collinear orders", "method": {"name": "r²SCAN+rVV10", "program": "dft", "known_error": "On compounds of Ce, Yb and the actinides in our tests, it told rightly whether a magnet has a net moment or is an antiferromagnet in 29 of 41, and gave moments to 30 of 43 that have no magnetic order. Its competing phases and elements may have used any of our builds. Put on one zero, their energies agreed within 0.13 meV per atom in nine of ten, but about one magnetic run in fifty ended in another state."}, "notes": ["The moments are spins alone, and a site's is that within a sphere whose radius is about 0.4 of its atom's shortest bond.", "The values with spin–orbit coupling rest on a further run, with no atom moved and the spins started along c. All the others leave it out.", "Few compounds of Pa have been made, so a missing competing phase is likelier than usual.", "A partly filled 5f shell has several states in r²SCAN, and a calculation can end in one that is up to 0.1 eV per atom above the lowest, with another gap and another ranking of the magnetic orders.", "The moments on protactinium are the spins alone, without the orbital moment, which opposes the spin and is usually as large or larger. The real moments on protactinium, and their order, may be quite different, or they may vanish.", "The fillings of the 5f orbitals in these states weren't compared, so some of the difference between them may not be a coupling of the spins.", "r²SCAN puts the filled 5f levels of protactinium too high and the empty ones too low, so the real gap may be much wider than r²SCAN's.", "With spin–orbit coupling a gap in r²SCAN+rVV10 is usually too narrow, so it needn't be nearer the real one than the gap without."], "caution": "Some of these results are doubtful; see the notes after them.", "values": {"magnetic_order": "antiferromagnetic", "kind_of_order_is_decided_in_this_method": true, "net_moment_μB_per_formula_unit": 0.0, "site_moments_μB": {"Pa": [1.0, -1.0]}, "with_spin_orbit": {"sizes_of_spin_moments_μB": {"Pa": 0.91}}, "without_it_on_the_same_k_points": {"sizes_of_spin_moments_μB": {"Pa": 1.0}}, "list_of_orders": [{"order": "the ground state's order (spins opposed in all of the Pa–Pa pairs at 4.26 Å, half at 8.09 Å and all at 8.48 Å)", "energy_meV_per_magnetic_atom": -86}, {"order": "spins opposed in all of the Pa–Pa pairs at 4.26 Å, half at 8.09 Å and none at 8.48 Å", "energy_meV_per_magnetic_atom": -86}, {"order": "spins opposed in none of the Pa–Pa pairs at 4.26 Å, all at 8.09 Å and none at 8.48 Å", "energy_meV_per_magnetic_atom": 0.0}, {"order": "parallel spins", "energy_meV_per_magnetic_atom": 0}]}, "structure": {"cell": {"a": 15.664, "b": 4.31, "c": 8.422, "beta": 108.76}, "sites": [["Cs", "4i", 0.1364, 0, 0.5688], ["Ag", "4i", 0.3173, 0, 0.0165], ["Pa", "2a", 0, 0, 0], ["Se", "4i", 0.19, 0, 0.1803], ["Se", "4i", 0.4864, 0, 0.2245]], "relaxed_in": "r²SCAN+rVV10", "starting_structure": "a calculated one from the Alexandria database"}, "ground_state": {"method": "r²SCAN+rVV10", "program": "dft", "energy_above_hull_meV_per_atom": 0}, "notes_on_the_results": {"notes": ["By their coarse meshes of k-points, the list's energies can be several meV off.", "Spins are opposed in all of the Pa–Pa pairs at 4.31 Å. The spins form alternating (1 1 −1) layers, 3.8 Å apart.", "This is the lowest state found from seven collinear starts. The list's distances and energies, per Pa, are from rougher runs with fewer k-points, on the structure relaxed from parallel spins. With the two compared states relaxed and with the full k-points, this state lies 97 meV per Pa below parallel spins. The list leaves out further states, from +20 up.", "The ground state's band edges weren't searched for again with spin–orbit coupling, so its gap with that may be too wide."]}}